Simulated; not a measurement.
{"formula": "Zn3GaAlSe6", "space_group": "R3", "property": "point defect", "of": {"defect": "Zn vacancy"}, "method": {"name": "r²SCAN supercell at one k-point, searched from several starting structures in PBEsol, corrected for its size, and set against HSE06's band edges", "program": "VASP 6.6.1, with our DFT code for the band edges and the permittivity, and pydefect 0.10.1 for the correction"}, "notes": ["Charges from +4 to −2 were calculated, in a supercell of 55 atoms whose images lie 10.2 Å apart. There, at one mean-value k-point, away from Γ, VASP relaxed 37 defect structures with PBEsol, and then, with r²SCAN, the best at each charge that the defect held. A relaxation stops, often at its first step in the second functional, once it is predicted to gain under 4 meV more in the first or 8 meV in the second, and that gain is counted. One that runs out of steps may have up to 50 meV left. The size correction (after Kumagai and Oba) uses a static permittivity of 9.0 to 9.7 by axis.", "The remaining notes are on the crystal's structure and ground state.", "The gap in r²SCAN is typically 20 to 30% too narrow, by our tests."], "caution": "Some of these results are doubtful; see the notes after them.", "values": {"host_band_gap_eV": 2.58, "stable_charges": [2, 0, -1, -2], "transition_levels": [{"charges": "+2/0", "above_valence_band_eV": 0.01, "below_conduction_band_eV": 2.57}, {"charges": "0/-1", "above_valence_band_eV": 0.74, "below_conduction_band_eV": 1.84}, {"charges": "-1/-2", "above_valence_band_eV": 1.47, "below_conduction_band_eV": 1.11}], "formation_energy_with_fermi_level_at_valence_band_top_eV": {"+4": 2.25, "+3": 1.51, "+2": 1.33, "0": 1.36, "-1": 2.1, "-2": 3.57}, "formation_energy_with_fermi_level_in_mid_gap_eV": 0.81, "growth_for_these_energies": {"favours_the_defect": "most", "chemical_potentials_from_elements_at_0_K_eV": {"Zn": -1.7}, "in_equilibrium_with": ["the phases into which the crystal would decompose, in its place", "elemental Se", "solid ZnSe from the Materials Project"]}, "opposite_growth": {"chemical_potentials_from_elements_at_0_K_eV": {"Zn": -0.77}, "in_equilibrium_with": ["the phases into which the crystal would decompose, in its place", "solid ZnSe from the Materials Project", "solid ZnGa₂Se₄ from the Materials Project", "solid GaSe from the Materials Project"], "adds_to_formation_energy_eV": 0.93}, "unpaired_electrons": {"+2": 0, "0": 0, "-1": 1, "-2": 0}, "capture_of_a_carrier": {"charge_before": -2, "captures": "hole", "zero_phonon_line_eV": 1.47, "relaxation_energy_eV": 0.26, "mean_phonon_energy_meV": 27, "huang_rhys_factor": 9.8, "classical_barrier_to_nonradiative_capture_eV": 1.37, "emission_peak_if_radiative_eV": 1.2, "emission_width_at_300_K_eV": 0.29}}, "structure": {"cell": {"a": 6.867, "c": 19.354}, "sites": [["Zn", "9b", 0.0057, 0.3154, 0], ["Ga", "3a", 0, 0, 0.1647], ["Al", "3a", 0, 0, 0.5006], ["Se", "3a", 0, 0, 0.2907], ["Se", "3a", 0, 0, 0.6261], ["Se", "3a", 0, 0, 0.9478], ["Se", "9b", 0.0005, 0.3363, 0.127]], "relaxed_in": "r²SCAN", "starting_structure": "a calculated one, made by putting other elements into a structure from the Materials Project or the Crystallography Open Database and relaxing it with the learned potential PET-OMat"}, "ground_state": {"method": "r²SCAN", "program": "our DFT code", "energy_above_hull_meV_per_atom": 22, "magnetic_order": "none"}, "notes_on_the_results": {"notes": ["Aligned by the mean electrostatic potential, HSE06's valence-band top lies 0.32 eV below r²SCAN's, and its conduction-band bottom 0.18 eV above r²SCAN's, whose gap is 2.09 eV with the supercell's settings. Unless it is said below, a deep level stays put while those edges move, so its depth changes by that edge's shift.", "The level (+2/0) takes more than one electron at once (negative U), and there the charge +1 lies 1.21 eV higher.", "At a charge of −2, its 4 nearest Se (at first 2.37 to 2.52 Å away) move about 0.1 Å inwards. At a charge of −1, with one unpaired electron and 63% of the atoms' spin on one Se, its 4 nearest Se (at first 2.37 to 2.52 Å away) move by up to 0.5 Å inwards. At a charge of 0, one Se atom nearby moves 1.1 Å towards the site, and then has 1 Se at 2.47 Å and 2 Zn at 2.48 to 2.53 Å, while one other Se atom moves 0.6 Å towards the site. At a charge of +2, one Se atom nearby moves 3.0 Å, into the empty site, and then has 3 Se at 2.42 to 2.64 Å.", "These energies put the crystal 22 meV per atom above its competing phases of other formulas, which is within the functional's error, so it is taken as level with them, which narrows the chemical potentials' range or fixes them.", "At a charge of −2 the defect can capture a hole from the valence-band top, which frees 1.47 eV. The atoms then move, by 4.9 amu^½ Å in mass-weighted distance, and give 0.26 eV to phonons, so the emission peaks at 1.20 eV. Of that relaxation, 0.11 eV is the correction for the cell's size, mostly for the ions' polarisation beyond it. The motion and its forces are only those within the cell. By the forces that set off that motion, the phonons' mean energy is 27 meV, and so the Huang–Rhys factor is 9.8. That makes the band 0.20 eV wide at half its height in the cold, and 0.29 eV at 300 K. The two states' parabolas cross 1.4 eV up, which is the classical barrier to capture without light. Any error in HSE06's gap passes into these energies. Stiff modes rule the phonons' mean energy, so the Huang–Rhys factor is a lower bound. In our tests in GaN, this method's emission peaks were 0.15 to 0.9 eV too low.", "At a charge of 0 or above, the vacancy's holes can bond the anions around it in many ways. So further starting structures brought those anions together, or moved one towards the empty site. The most promising new structures, if any, were also relaxed in r²SCAN, and count where it finds them clearly lower. A still lower one isn't ruled out. That near the valence-band top, and at so high a charge, (+2/0) may not lie in the gap at all, given the error of the correction for the cell's size.", "With the Fermi level at the valence-band top, the formation energy is 2.56 eV at a charge of +1. By these runs that charge is never stable.", "With the Fermi level less than 0.80 eV below the conduction-band bottom its energy is below zero, so it would form until it had pushed the Fermi level back.", "At a charge of +4 and +3, where it isn't stable, the last carriers may be the band's own, which only so small a cell holds near the defect. The size correction reaches 2.3 eV, so the energy at a charge of +4 is less sure. The level (+2/0) lies inside r²SCAN's own valence band, and would leave the gap if it moved with that edge to HSE06's. At a charge of +2 it has in effect become Se on Zn's site beside a vacancy of Se. No barrier to that change was calculated, so a plain vacancy may persist, with other levels. Only the nearest neighbours are listed, so longer bonds may be left out. HSE06 often makes so wide a gap too narrow, by a few tenths of an eV or, in the widest, by over 2 eV, so levels may lie further from one edge or both than is given, and one just inside the true gap may be missed. The edges' error also passes into the formation energies of charged states, and of those with a shallow or localised carrier."], "on_the_method": {"known_error": "This sort of defect wasn't checked systematically, but donors' levels deeper than 0.1 eV were 0.4 eV from measured ones on average, and anion vacancies' 0.6 eV; formation energies were 0.5 eV off for Schottky and Frenkel pairs, nearly all in halides, and a like calculation of neutral oxygen vacancies was 0.8 eV off."}}, "run_times": {"this_property": ["Our DFT code, r²SCAN single point (11 atoms, 50 k-points): 6 s on 4 vCPUs (AMD EPYC).", "Our DFT code, HSE06 single point with band energies (11 atoms, 50 k-points, bands at 2 k-points): 2.1 min on 16 vCPUs (Intel Xeon).", "Our DFT code, r²SCAN single point with band energies (11 atoms, 81 k-points, bands at 4 k-points): 8 s on 4 vCPUs (AMD EPYC).", "Our DFT code, r²SCAN DFPT Γ-point phonons, permittivity and Born charges with their ground state (11 atoms, 4×4×4 k-mesh, further k-points of its own for the field's response): 84 s on 16 vCPUs (AMD EPYC).", "pydefect, finite-size charge corrections, 33 runs: 2 to 4 s each on 4 vCPUs, summing to 71 s.", "Its runs, timed or not, include those on the perfect crystal, and any on an element, but not those behind its hull of competing phases."]}}